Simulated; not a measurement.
{"material": "amorphous Hf₆₄La₃₆ oxide", "family": "amorphous high-κ oxides", "design": {"base": "Hf", "second": "La", "second_percent": 36, "third": null, "third_percent": 0, "fourth": null, "fourth_percent": 0, "nitrogen": 0}, "nominal_atomic_percent": {"Hf": 22.7, "La": 12.77, "O": 64.54}, "method": "One cell of this glass, which learned potentials quenched from the melt and DFT then relaxed. One cell's values scatter about the glass's. Springs kept the hot anions from pairing. So fast a quench leaves more disorder than a real glass has, and the composition may really crystallise or unmix. VASP then calculated the cells in r²SCAN+rVV10 at one k-point, without spin. A cell counts as relaxed if no force is over 0.15 eV/Å. A learned potential proposes how the ions follow a strain or a field, and directions in which it slides are pinned. That can leave one cell's modulus a fifth too high. The moduli are Voigt's averages, an upper bound. Neighbours are counted within 1.32 times the cation's usual distance to its three nearest anions, and their means are over the cations. The mean bond length averages each kind of bond's median. The formation energy is from the elements' crystals and molecules, whose runs had their own cutoff and k-meshes, with no correction. The electrons' responses are plain r²SCAN's. The spectrum is of independent electrons on a finer mesh, with the empty bands raised by HSE06's shift. Tauc's line is fitted where α is 30,000 to 200,000 per cm, and no gap is given where it ends well below the cells' lowest transitions. The index is at 633 nm, from ε∞ in a finite field, with that spectrum's dispersion.", "check_against_measurements": {"summary": "Against measurements on dense films and bulk glasses of oxides and oxynitrides, this method's mean error, and its root-mean-square error in a change, were: density 1% low and 5% (45 cases); Young's modulus 18% low and 21% (29 cases); index 1% high and 3% (34 cases); dielectric constant κ 3% low and 37% (76 cases); Tauc gap 13% low and 23% (31 cases, and 1 with no value). Over amorphous materials of all sorts, they were 1% high and 2% for 50 bond lengths, and 1% high and 13% for 53 coordination numbers. No formation energy or thermal conductivity was compared.", "properties": {"density": {"bar": "met", "least_change_taken_as_resolved": "12%"}, "Young's modulus": {"bar": "missed, with an error in a change of 21% (23% among films), against a bar of 11% and 64% for predicting no change", "least_change_taken_as_resolved": "26%"}, "refractive index": {"bar": "missed, with an error in a change of 4.1% among films, against a bar of 3.5% and 19% for predicting no change", "least_change_taken_as_resolved": "7%"}, "dielectric constant κ": {"bar": "missed, with an error in a change of 37% (45% among films), against a bar of 15% and 90% for predicting no change", "least_change_taken_as_resolved": "57%"}, "Tauc gap": {"bar": "missed, with an error in a change of 23%, against a bar of 9% and 39% for predicting no change", "least_change_taken_as_resolved": "26%"}, "mean bond length": {"bar": "missed, with an error in a change of 2.7% among films, against a bar of 2% and 22% for predicting no change", "least_change_taken_as_resolved": "4%"}, "mean coordination number": {"bar": "missed, with an error in a change of 13% (15% among films), against a bar of 10% and 69% for predicting no change", "least_change_taken_as_resolved": "17%"}}}, "known_limit": "In the comparison with measurements, five of nine films with much La or Zr had a calculated κ of 1.6 to 1.8 times the measured one, though two of LaLuO₃ had a third too little. So a rise in κ that comes from adding either may not be real.", "atoms_in_the_cell": {"Hf": 22, "La": 12, "O": 62}, "density_g_per_cm3": 8.007, "youngs_modulus_gpa": 114.897, "mean_coordination": 6.559, "mean_bond_length_angstrom": 2.247, "formation_energy_ev_per_atom": -3.766, "static_dielectric_constant": 23.448, "refractive_index": 2.05, "tauc_gap_ev": 5.559, "bulk_modulus_gpa": 105.41, "shear_modulus_gpa": 43.576, "electronic_dielectric_constant": 4.086, "hse06_gap_between_levels_at_gamma_ev": 5.032, "failures": [], "structure_from_the_learned_potential": {"cubic_cell_side_angstrom": 11.137, "positions_angstrom": {"Hf": [[4.875, 3.172, 4.238], [3.02, 2.177, 0.889], [1.069, 10.36, 3.947], [4.08, 9.902, 2.617], [9.545, 2.848, 4.402], [6.817, 0.691, 4.497], [2.065, 4.312, 3.399], [8.957, 4.897, 10.503], [7.171, 10.138, 8.064], [8.183, 5.435, 2.765], [6.924, 2.791, 1.5], [7.019, 8.111, 0.094], [9.231, 10.977, 1.882], [7.005, 5.725, 6.128], [9.778, 7.274, 8.509], [2.727, 7.59, 4.534], [1.463, 1.711, 5.873], [4.385, 7.657, 8.5], [5.0, 6.048, 2.543], [3.119, 2.038, 8.762], [10.948, 2.864, 1.577], [9.783, 10.442, 9.483]], "La": [[1.171, 9.279, 7.319], [4.441, 10.534, 6.314], [10.393, 2.532, 8.498], [1.67, 10.029, 10.938], [10.571, 6.357, 5.244], [5.622, 0.176, 10.941], [10.598, 7.843, 1.657], [6.776, 2.306, 7.507], [5.13, 4.715, 10.238], [1.66, 5.612, 10.643], [7.211, 8.622, 3.48], [3.576, 4.908, 6.84]], "O": [[8.556, 0.715, 8.57], [10.591, 9.831, 2.914], [7.218, 4.452, 0.336], [10.169, 3.244, 10.91], [3.029, 9.677, 4.58], [2.93, 3.387, 10.374], [1.46, 4.073, 1.44], [7.391, 9.777, 10.114], [9.582, 5.652, 1.265], [1.301, 7.649, 0.347], [6.036, 1.911, 3.093], [6.939, 10.904, 6.266], [8.938, 9.157, 7.992], [3.009, 9.076, 8.863], [8.294, 3.815, 8.806], [10.595, 5.625, 9.478], [3.242, 7.391, 6.428], [8.696, 4.731, 4.74], [8.696, 6.494, 6.929], [2.095, 9.664, 2.177], [5.303, 2.525, 0.295], [5.466, 7.382, 10.157], [6.813, 6.804, 1.806], [3.591, 3.139, 2.625], [2.77, 0.751, 7.166], [2.739, 3.33, 5.17], [7.995, 2.084, 5.375], [5.594, 6.116, 7.492], [0.114, 3.77, 3.606], [8.413, 8.999, 1.433], [5.676, 0.459, 8.549], [3.86, 5.365, 4.141], [0.537, 10.991, 5.853], [4.234, 7.834, 3.131], [8.368, 6.939, 10.143], [3.193, 0.754, 10.3], [5.862, 4.069, 5.827], [10.732, 2.582, 6.043], [1.805, 1.101, 4.015], [1.424, 6.198, 3.735], [5.697, 8.892, 7.565], [3.975, 0.453, 1.584], [0.201, 0.34, 8.917], [4.654, 3.219, 8.274], [5.498, 10.272, 4.056], [1.135, 1.486, 0.987], [10.366, 10.487, 0.259], [7.761, 1.042, 0.959], [3.32, 5.932, 8.979], [11.013, 8.79, 9.348], [8.141, 10.737, 3.561], [1.623, 3.005, 7.838], [0.17, 7.165, 7.218], [6.556, 6.607, 4.475], [0.883, 8.418, 4.9], [10.118, 1.44, 2.873], [9.183, 7.078, 3.515], [6.212, 4.392, 2.91], [5.101, 1.574, 5.482], [3.998, 5.583, 0.966], [5.583, 9.33, 1.259], [8.727, 3.445, 2.447]]}}, "structure_relaxed_by_dft": {"cubic_cell_side_angstrom": 11.095, "positions_angstrom": {"Hf": [[4.836, 3.121, 4.25], [2.999, 2.182, 0.893], [1.086, 10.365, 3.912], [4.1, 9.85, 2.612], [9.493, 2.796, 4.379], [6.796, 0.653, 4.482], [2.041, 4.302, 3.366], [8.905, 4.919, 10.485], [7.148, 10.064, 8.048], [8.144, 5.408, 2.754], [6.879, 2.784, 1.515], [7.049, 8.097, 0.124], [9.165, 10.88, 1.821], [6.994, 5.668, 6.132], [9.78, 7.271, 8.479], [2.714, 7.539, 4.468], [1.449, 1.727, 5.869], [4.401, 7.622, 8.491], [4.962, 6.004, 2.53], [3.064, 2.03, 8.735], [10.881, 2.832, 1.578], [9.808, 10.5, 9.338]], "La": [[1.239, 9.191, 7.216], [4.432, 10.461, 6.33], [10.343, 2.659, 8.461], [1.616, 10.035, 10.922], [10.526, 6.19, 5.281], [5.587, 0.187, 10.903], [10.827, 7.706, 1.973], [6.731, 2.253, 7.483], [5.134, 4.708, 10.163], [1.622, 5.561, 10.575], [7.207, 8.558, 3.506], [3.56, 4.892, 6.826]], "O": [[8.512, 0.753, 8.492], [10.616, 9.857, 2.808], [7.185, 4.488, 0.403], [10.113, 3.249, 10.874], [3.003, 9.636, 4.577], [2.876, 3.378, 10.323], [1.449, 4.021, 1.421], [7.375, 9.751, 10.095], [9.566, 5.649, 1.285], [1.221, 7.609, 0.287], [6.001, 1.88, 3.095], [6.901, 10.858, 6.264], [8.928, 9.131, 7.93], [3.07, 9.099, 8.764], [8.158, 3.842, 8.809], [10.54, 5.529, 9.367], [3.203, 7.373, 6.384], [8.608, 4.67, 4.756], [8.69, 6.472, 6.922], [2.108, 9.537, 2.172], [5.264, 2.533, 0.303], [5.475, 7.362, 10.147], [6.775, 6.783, 1.829], [3.59, 3.162, 2.61], [2.756, 0.76, 7.13], [2.73, 3.328, 5.142], [7.959, 2.048, 5.365], [5.586, 6.041, 7.533], [0.089, 3.775, 3.601], [8.455, 8.916, 1.454], [5.63, 0.399, 8.528], [3.754, 5.417, 4.129], [0.54, 10.953, 5.808], [4.227, 7.803, 3.092], [8.371, 6.932, 10.085], [3.165, 0.754, 10.284], [5.799, 4.053, 5.803], [10.687, 2.628, 6.024], [1.794, 1.152, 3.984], [1.355, 6.209, 3.577], [5.723, 8.793, 7.497], [3.928, 0.445, 1.598], [0.244, 0.52, 8.837], [4.62, 3.179, 8.253], [5.49, 10.191, 4.067], [1.124, 1.448, 1.015], [10.294, 10.592, 0.156], [7.693, 1.036, 0.957], [3.289, 5.934, 8.958], [11.041, 8.841, 9.22], [8.129, 10.665, 3.551], [1.643, 3.083, 7.756], [0.215, 7.08, 7.191], [6.483, 6.579, 4.521], [0.837, 8.36, 4.782], [10.047, 1.416, 2.863], [9.142, 7.004, 3.604], [6.174, 4.369, 2.931], [5.076, 1.534, 5.476], [3.971, 5.555, 0.942], [5.609, 9.314, 1.271], [8.691, 3.42, 2.437]]}}, "run_times": ["melt and quench on the learned potential PET-MAD-S 1.6, 6 runs (96 to 104 atoms): 4,914 to 8,877 s each on 4 vCPUs (AMD EPYC, Intel Xeon).", "r²SCAN+rVV10 relaxation in VASP, 6 runs (96 to 104 atoms): 467 to 5,344 s each on 16 vCPUs (AMD EPYC, Intel Xeon).", "r²SCAN response to a field in VASP, 4 runs (96 to 104 atoms): 1,469 to 3,725 s each on 16 vCPUs (AMD EPYC, Intel Xeon).", "r²SCAN response to a field in VASP (again, by damped steps, as the Born charges had missed their sum rule), 2 runs (96 atoms): 2,669 to 2,773 s each on 16 vCPUs (AMD EPYC, Intel Xeon).", "r²SCAN+rVV10 force constants in VASP, 4 runs (96 to 104 atoms): 794 to 1,694 s each on 16 vCPUs (AMD EPYC, Intel Xeon).", "r²SCAN+rVV10 elastic constants in VASP, 6 runs (96 to 104 atoms): 1,416 to 4,080 s each on 16 vCPUs (AMD EPYC, Intel Xeon).", "HSE06 levels in VASP, 4 runs (96 to 104 atoms): 280 to 495 s each on 16 vCPUs (AMD EPYC, Intel Xeon).", "r²SCAN optical spectrum in VASP, 4 runs (96 to 104 atoms): 707 to 1,471 s each on 16 vCPUs (AMD EPYC, Intel Xeon)."]}